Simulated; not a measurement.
{"formula": "Ti3PdIn2", "space_group": "P4/mmm", "property": "electric field gradients and quadrupole couplings", "method": {"name": "r²SCAN", "program": "our DFT code", "known_error": "In our tests on 74 crystals, none a known magnet or with a U, 83 quadrupole couplings lay typically 10% from the measured ones, but small ones can be far off, and in four salts with nearly degenerate d orbitals Fe's Mössbauer splittings were mostly 1.6 to 3 times too large."}, "notes": ["The gradients are for atoms at rest. Vzz is the tensor's principal value of largest size. A coupling is the size of eQVzz/h, for the isotope's tabulated quadrupole moment Q (Stone, IAEA, INDC(NDS)-0833, 2021). A site's number counts its element's sites in the structure's order.", "Spin–orbit coupling is left out, which can move the gradients at and beside In. In our tests it moved some heavy elements' by next to nothing, and Bi's in Bi₂Se₃ by over half.", "The gradient at Pd is what is left of large parts that cancel. In our repeats of gradients over 0.3 × 10²¹ V/m² that passed our other checks, our DFT code's and VASP's sizes differed by over a quarter at 3 of 36 sites of Pd and 12 of 55 of Pt.", "The gradients are those of the magnetic state, whose order, uneven filling of the orbitals or slight distortion can give a site a gradient or an asymmetry that the structure's symmetry forbids. Where it makes a site's atoms differ, the largest is given. An NQR line leaves out the hyperfine field of that order, which would split it.", "The remaining notes are on the crystal's structure and ground state.", "r²SCAN can give a metal moments that are too large, or that the real one lacks, and can choose the wrong order."], "caution": "Some of these results are doubtful; see the notes after them.", "values": {"sites": {"Ti1": {"Vzz_1e21_V_per_m2": 0.54, "asymmetry": 0.0, "isotope": "49Ti", "quadrupole_coupling_size_MHz": 3.24, "highest_NQR_line_MHz": 0.695}, "Ti2": {"Vzz_1e21_V_per_m2": 1.64, "asymmetry": 0.0, "isotope": "49Ti", "quadrupole_coupling_size_MHz": 9.79, "highest_NQR_line_MHz": 2.1}, "Pd": {"Vzz_1e21_V_per_m2": -5.85, "asymmetry": 0.0, "isotope": "105Pd", "quadrupole_coupling_size_MHz": 93.4, "highest_NQR_line_MHz": 28.0}, "In": {"Vzz_1e21_V_per_m2": -13.1, "asymmetry": 0.0, "Vzz_axis": "along c", "isotope": "115In", "quadrupole_coupling_size_MHz": 244, "highest_NQR_line_MHz": 40.6}}}, "structure": {"cell": {"a": 2.945, "c": 12.474}, "sites": [["Ti", "1a", 0, 0, 0], ["Ti", "2g", 0, 0, 0.3539], ["Pd", "1d", 0.5, 0.5, 0.5], ["In", "2h", 0.5, 0.5, 0.1764]], "relaxed_in": "r²SCAN", "starting_structure": "a calculated one from the Alexandria database"}, "ground_state": {"method": "r²SCAN", "program": "our DFT code", "energy_above_hull_meV_per_atom": 19, "magnetic_order": "antiferromagnetic"}, "notes_on_the_results": {"notes": ["By Löwdin's projections, In's p orbital along the axis of Vzz holds 1.06 electrons, and the two across it 0.76 each on average. These counts move charge from anions to cations, so they compare only between sites with like neighbours, and to about 0.03 electron. In our tests such counts followed large changes of a gradient, but not always those of about 10%.", "At Ti1, Ti2 and Pd, a coarser mesh of k-points may change the gradient by up to a quarter, or by 0.04 × 10²¹ V/m² where it is small."]}, "run_times": {"this_property": ["Our DFT code, r²SCAN single point with electric field gradients, 2 runs (12 atoms, spin-polarised): 2.0 min (392 k-points) and 3.9 min (900 k-points) on 16 vCPUs (AMD EPYC).", "Our DFT code, r²SCAN single point (12 atoms, 392 k-points, spin-polarised): 2.0 min on 16 vCPUs (AMD EPYC).", "Together these used 2.1 vCPU-hours."]}}